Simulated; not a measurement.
{"formula": "Ta2AuC", "space_group": "R-3m", "property": "orbital make-up of the electronic states", "method": {"name": "r²SCAN, with Löwdin's projections of the states", "program": "our DFT code", "known_error": "In our tests on 61 crystals, our DFT code and VASP agreed within 0.05 eV on a centre and 1 point on a share nine times in ten, but another choice of orbitals often changes a share by 10 to 60% of itself, and typically moves a centre by 0.1 eV, or by 0.3 for an early metal's d and 0.7 for a metal's p."}, "notes": ["Our DFT code projects the states on free atoms' orbitals, made orthogonal by Löwdin's method, and our own script averages over energy, so counts and shares are approximate.", "A shell's centre is the mean energy of the middle 80% of its filled states, over all its element's atoms, and its marks are the means around their 10% and 90% points. Its count includes its share of the bonds, so a formally empty shell has one too.", "Energies are from the Fermi level, and states are counted down to −12 eV, or −17 for Ta 5d and C 2p. A shell may have gaps between its marks, so its centre is a mean and needn't be a level. Weight in a distant band can pull a mark far out, and the centre too.", "Densities of states are of both spins, and are converged to about 5%, except beside narrow peaks and in dips. Those at the Fermi level are averaged over about 0.1 eV, so beside a steep edge they take in its tail.", "The rest of the states lies in shells that aren't named, such as most elements' outer s, or in no orbital, as between the atoms. Most metals' empty p shells aren't projected on, so their neighbours' counts and shares take in part of that weight.", "These states are calculated without spin–orbit coupling, which would split Au 5d and Ta 5d."], "values": {"filled_shells": {"Ta 5d": {"electrons_per_atom": 3.9, "centre_eV": -3.58, "lower_mark_eV": -8.4, "upper_mark_eV": -0.7}, "Au 5d": {"electrons_per_atom": 9.5, "centre_eV": -4.92, "lower_mark_eV": -6.1, "upper_mark_eV": -3.0}, "C 2p": {"electrons_per_atom": 3.3, "centre_eV": -5.28, "lower_mark_eV": -7.3, "upper_mark_eV": -3.5}}, "states_at_the_fermi_level_per_eV_per_atom": 0.48, "mean_states_per_eV_per_atom_in_ranges_from_the_fermi_level": {"−1.5 to 0 eV": 0.49, "−0.3 to 0 eV": 0.52, "0 to 0.3 eV": 0.46, "0 to 1.5 eV": 0.4}, "shares_at_the_fermi_level_percent": {"Ta 5d": 73, "Au 5d": 7, "C 2p": 5, "the rest": 15}, "states_at_the_fermi_level_per_eV_per_atom_of_its_element": {"Ta 5d": 0.7, "Au 5d": 0.13, "C 2p": 0.1}}, "structure": {"cell": {"a": 3.137, "c": 20.782}, "sites": [["Ta", "6c", 0, 0, 0.2241], ["Au", "3a", 0, 0, 0], ["C", "3b", 0, 0, 0.5]], "relaxed_in": "r²SCAN", "starting_structure": "a calculated one from the Alexandria database"}, "ground_state": {"method": "r²SCAN", "program": "our DFT code", "energy_above_hull_meV_per_atom": 40, "magnetic_order": "none"}, "notes_on_the_results": {"notes": ["Within 1.5 eV of the Fermi level the density of states, per eV and atom and averaged over about 0.1 eV, is highest (0.80) at −1.45 eV. It stays above half of that from −2.63 to −0.88 eV, which reaches beyond those 1.5 eV. Within 1.5 eV of the Fermi level it is lowest (0.13) at −0.70 eV."]}, "run_times": {"this_property": ["Our DFT code, r²SCAN single point with density of states (4 atoms, 13×13×13 k-mesh, 24×24×24 k-mesh for the density of states): 15 s on 16 vCPUs (AMD EPYC)."]}}